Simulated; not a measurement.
{"formula": "Ca2RhO4", "space_group": "I4_1/acd", "property": "plasma frequency and Fermi velocity", "method": {"name": "r²SCAN", "program": "The DFT code and BoltzTraP2 26.3.1", "known_error": "In our tests on 28 metals, its plasma frequencies missed the measured ones by 13% in the median and were mostly too high, most of all in the magnets Fe and FeSn, at 1.7 and 2.6 times the measured."}, "notes": ["BoltzTraP2 interpolated the bands from 8514 irreducible k-points. The sums over the Fermi surface are at 300 K, without spin–orbit coupling. The plasma frequency is Drude's, unscreened. All electrons are taken to have one mean free path λ, which isn't calculated. Correlations that make electrons heavier are left out.", "These are the figures of the magnetic order that is given, and can change much with that order.", "The remaining notes are on the crystal's structure and ground state.", "Without a U, r²SCAN can turn an insulating oxide or halide with moments into a metal.", "r²SCAN can give a metal moments that are too large, or that the real one lacks, and can choose the wrong order."], "caution": "Some of these results are doubtful; see the notes after them.", "structure": {"origin_choice": 2, "cell": {"a": 5.282, "c": 24.823}, "sites": [["Ca", "16d", 0, 0.25, 0.049], ["Rh", "8a", 0, 0.25, 0.375], ["O", "16d", 0, 0.25, 0.2926], ["O", "16f", 0.1795, 0.4295, 0.125]], "relaxed_in": "r²SCAN", "starting_structure": "a guess, made by putting other elements into another crystal's structure, and relaxing or resizing it with learned potentials"}, "values": {"plasma_frequency_eV": 2.15, "rms_fermi_velocity_1e5_m_per_s": 2.19, "resistivity_times_mean_free_path_1e-16_ohm_m2": 26.9, "lowest_plasma_frequency_eV": 0.17, "highest_plasma_frequency_eV": 2.63, "resistivity_times_mean_free_path_along_best_axis_1e-16_ohm_m2": 18.0, "resistivity_times_mean_free_path_along_worst_axis_1e-16_ohm_m2": null, "spin_polarisation_of_current_percent": -100}, "ground_state": {"method": "r²SCAN", "program": "dft", "energy_above_hull_meV_per_atom": 48, "magnetic_order": "ferromagnetic", "kind_of_order_is_decided_in_this_method": false}, "notes_on_the_results": {"notes": ["The plasma frequency is 2.63 eV in the ab plane and 0.17 along c, with a root mean square of 2.15.", "The resistivity times λ is 18.0 × 10⁻¹⁶ Ω m² in the ab plane and 3200 along c, with a harmonic mean of 26.9. A product of over 999 isn't given as a value, since it is only rough, and the k-mesh's noise can make it far too low.", "The mean plasma frequency is 0.00 eV for the majority spin and 2.15 eV for the minority spin, which add in squares. In these sums the two spins have 0.00 and 0.45 states per eV and atom. With one relaxation time, the current's spin polarisation is 100%, in favour of the minority spin.", "A plasma frequency under 0.2 eV may be mostly the k-mesh's noise.", "The remaining notes are on the crystal's structure and ground state.", "Another structure of this formula, one from OQMD in space group Cmmm, lies 23 meV per atom below the crystal.", "The magnetic order is undecided, since the lowest states are too close to rank with confidence.", "The Rh ions lie on a symmetry axis and, by a rough count from the net moment, may have their d level partly filled. Uniform strains that split it led to no clearly lower state, but no run started from a Jahn–Teller distortion that alternates from ion to ion. So r²SCAN could have missed a gap that needs such a distortion, or an order of the orbitals or charges.", "The ground state's Fermi level lies about 0.6 eV below a gap of about 0.7 eV, with 4 holes between them for every 28 atoms.", "The ground state leaves out spin–orbit coupling, which is strong on Rh, and can change or remove the moments, and with them the order and any gap."]}, "run_times": {"this_property": ["r²SCAN single point with band energies, 44 runs (28 atoms, 256 k-points, spin-polarised): from 26 s (bands at 30 k-points) to 3.6 min (bands at 387 k-points) on 16 vCPUs, summing to 1.7 h.", "BoltzTraP2, band interpolation and Boltzmann transport, 6 runs (28 atoms): from 4 s (16 bands, 30 irreducible k-points) to 83 s (18 bands, 3,159 irreducible k-points) on 4 vCPUs (AMD EPYC), summing to 1.9 min.", "BoltzTraP2, band interpolation and Boltzmann transport (28 atoms, 18 bands, 8,514 irreducible k-points): 7.1 min on 32 vCPUs (AMD EPYC).", "Together these used 30 vCPU-hours."]}}